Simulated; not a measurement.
{"formula": "CsCoPO4", "space_group": "P2_1/c", "property": "refractive index and optical absorption", "method": {"name": "r²SCAN+U by independent particles, moved to HSE06's gap, without excitons, local fields, phonons or spin–orbit coupling", "program": "dft", "known_error": "We have no test on magnets, and in our tests on 54 other crystals with direct gaps over 1.2 eV, it missed the refractive index measured below the gap by 3% on average."}, "notes": ["In a magnet one shift for all transitions is crude, and those within an ion's own shell, which colour many such crystals, are missing.", "The onsets share the error of HSE06's gap. In our tests on 44 magnetic insulators of 3d metals, HSE06 missed the measured gap, mostly an edge of absorption, by 0.7 eV on average, and was usually too wide.", "The remaining notes are on the crystal's structure and ground state.", "In our tests on oxides, the gap in r²SCAN with a U missed measured ones by 0.5 eV on average, and was about as often too wide as too narrow.", "r²SCAN+U can choose the wrong magnetic order, or give one to a crystal that really has none."], "caution": "The crystal's structure or ground state is in some doubt; see the notes after the results.", "structure": {"cell": {"a": 9.29, "b": 5.476, "c": 18.521, "beta": 90.3}, "sites": [["Cs", "4e", 0.1894, 0.2115, 0.2502], ["Cs", "4e", 0.292, 0.2434, 0.4964], ["Co", "4e", 0.084, 0.747, 0.5884], ["Co", "4e", 0.4102, 0.7077, 0.3325], ["P", "4e", 0.0828, 0.7517, 0.4033], ["P", "4e", 0.407, 0.7092, 0.1541], ["O", "4e", -0.0123, 0.5491, 0.8677], ["O", "4e", 0.0414, 0.503, 0.3692], ["O", "4e", 0.0557, 0.7476, 0.4843], ["O", "4e", 0.2422, 0.6927, 0.8887], ["O", "4e", 0.2913, 0.6988, 0.6008], ["O", "4e", 0.3489, 0.7317, 0.2316], ["O", "4e", 0.4405, 0.0604, 0.6366], ["O", "4e", 0.4559, 0.1349, 0.8555]], "relaxed_in": "r²SCAN+U (U = 2.3 eV on Co)", "starting_structure": "a measured one from the Crystallography Open Database"}, "values": {"refractive_index_at_long_wavelengths": 1.63, "electronic_permittivity": 2.65, "refractive_index_at_589_nm": 1.65, "birefringence_at_long_wavelengths": 0.004, "birefringence_at_589_nm": 0.004, "abbe_number": 55, "onset_of_direct_absorption_at_1_per_μm_eV": 5.04, "onset_above_band_gap_eV": 0.07, "onset_of_direct_absorption_at_10_per_μm_eV": 6.36, "direct_absorption_at_589_nm_per_μm": 0, "efficiency_of_an_ideal_solar_cell_0.5_μm_thick_by_direct_absorption_percent": 0.0}, "ground_state": {"method": "r²SCAN+U", "program": "dft", "energy_above_hull_meV_per_atom": 0, "magnetic_order": "ferrimagnetic", "kind_of_order_is_decided_in_this_method": false}, "notes_on_the_results": {"notes": ["Every transition is moved up by 1.10 eV, which makes the least direct gap 4.97 eV, as in HSE06. That is also its band gap.", "The transition across r²SCAN+U's least direct gap, at Γ, is weak: its Kane energy 2|p|²/m is 0.02 eV, as a mean over polarisations. The first transition at that point whose mean Kane energy is 1 eV or more lies 1.67 eV higher.", "Some polarisation reaches 1 per μm at 5.01 eV, and at 5.11 eV all of them do, a spread of 0.10 eV. The first polarisation lies at 10° from c and the last at 35° from a, 65° apart.", "Up to 12 eV, the mean ε₂, smoothed by 0.1 eV, has peaks of 0.48 at 5.3 eV, 0.62 at 6.6 eV and 2.4 at 11.0 eV.", "The remaining notes are on the crystal's structure and ground state.", "The magnetic order is undecided, since the lowest states are too close to rank with confidence.", "The gap depends on the order: in r²SCAN+U and on the same k-points, another state, with opposed spins and no net moment, has a gap that is 0.08 eV wider."]}, "run_times": {"this_property": ["HSE06 single point with band energies (56 atoms, 6 k-points, bands at 8 k-points, spin-polarised): 3.5 min on 32 vCPUs (AMD EPYC).", "r²SCAN+U single point with independent-particle optics (56 atoms, 40 k-points, 452 bands, k·p interpolation between the k-points, spin-polarised): 8.0 min on 16 vCPUs (AMD EPYC).", "r²SCAN+U single point with independent-particle optics (56 atoms, 40 k-points, 1 k-point for the optics, 144 empty bands, spin-polarised): 13 min on 16 vCPUs (AMD EPYC).", "Together these used 7.4 vCPU-hours."]}}